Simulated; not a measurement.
{"formula": "BiMn2PaO8", "space_group": "I-4m2", "property": "effective masses", "method": {"name": "r²SCAN+U without spin–orbit coupling or phonons, as the bare bands' conductivity masses, averaged over each edge's carriers at 300 K", "program": "The DFT code and BoltzTraP2 26.3.1", "known_error": "We have no test on magnets or on bands as narrow as its electrons', whose masses depend strongly on the functional and the U, and whose real carriers often hop as small polarons."}, "notes": ["A carrier's mass is the harmonic mean over directions.", "The distance to the next band is the least at one k-point, among the states within 0.1 eV of the edge.", "The masses are averaged over magnetic domains.", "The moments are held in their order, which a real crystal may have lost at 300 K. Another order, even of nearly the same energy, can halve or double a heavy mass.", "These masses can depend strongly on the U, and with the same U two codes differed by a quarter in one of our tests. Real carriers in such a crystal may hop as small polarons, which are left out.", "In reality an actinide's 5f bands are much changed by spin–orbit coupling and by correlation, which are left out, so the figures for any edge that is made of them are only a rough guide.", "The remaining notes are on the crystal's structure and ground state.", "Few compounds of Pa have been made, so a missing competing phase is likelier than usual.", "In our tests on oxides, the gap in r²SCAN with a U missed measured ones by 0.5 eV on average, and was about as often too wide as too narrow.", "r²SCAN+U can choose the wrong magnetic order, or give one to a crystal that really has none."], "caution": "Some of these results are doubtful; see the notes after them.", "structure": {"cell": {"a": 7.036, "c": 6.612}, "sites": [["Bi", "2a", 0, 0, 0], ["Mn", "2b", 0, 0, 0.5], ["Mn", "2c", 0, 0.5, 0.25], ["Pa", "2d", 0, 0.5, 0.75], ["O", "8i", 0.1833, 0, 0.3156], ["O", "8i", 0.3286, 0, 0.9478]], "relaxed_in": "r²SCAN+U (U = 1.7 eV on Mn)", "starting_structure": "a calculated one from the Alexandria database"}, "values": {"electron_mass_mₑ": 9.7, "electron_masses_by_direction_mₑ": {"in the ab plane": 9.6, "along c": 9.8}, "electron_density_of_states_mass_mₑ": 10, "effective_density_of_conduction_states_at_300_K_per_cm3": 8.2e+20, "distance_to_the_next_conduction_band_of_its_spin_eV": 0.04, "hole_mass_mₑ": 1.8, "hole_masses_by_direction_mₑ": {"in the ab plane": 1.9, "along c": 1.6}, "hole_density_of_states_mass_mₑ": 2.5, "effective_density_of_valence_states_at_300_K_per_cm3": 9.7e+19, "distance_to_the_next_valence_band_of_its_spin_eV": 0.35}, "ground_state": {"method": "r²SCAN+U", "program": "dft", "energy_above_hull_meV_per_atom": 211, "magnetic_order": "antiferromagnetic"}, "notes_on_the_results": {"notes": ["The gap of these bands, 0.95 eV, is well under HSE06's, 1.99, but HSE06 can overstate the gaps of such compounds, so either may be the nearer.", "The magnetic cell is twice as large as the crystal's primitive cell. That folds the bands, so the next band can be the same one, brought from another wavevector.", "The remaining notes are on the crystal's structure and ground state.", "In its magnetic order, a distortion shifts atoms by up to 0.01 Å, which is averaged out in the structure that is given."]}, "run_times": {"this_property": ["r²SCAN+U single point with band energies, 5 runs (24 atoms, 128 k-points, spin-polarised): from 54 s (bands at 43 k-points) to 8.0 min (bands at 320 k-points) on 16 vCPUs, summing to 20 min.", "BoltzTraP2, band interpolation and Boltzmann transport (24 atoms, 12 bands, 351 irreducible k-points): 6 s on 4 vCPUs (AMD EPYC).", "Together these used 5.3 vCPU-hours."]}}